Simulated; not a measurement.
{"formula": "Hf3O3N2", "space_group": "Cmcm", "property": "point defect", "of": {"defect": "Al on Hf's site", "site": ["Hf", "4c", 0, 0.1918, 0.25]}, "method": {"name": "DD-RSH-CAM supercell at one k-point, with the atoms held where r²SCAN left them after a search in PBEsol, and corrected for its size", "program": "VASP 6.6.1, with our DFT code for the band gap and the permittivities, and pydefect 0.10.1 for the correction", "known_error": "Four deep acceptors' levels were 0.4 to 1.2 eV deeper than measured."}, "notes": ["Charges from +1 to −1 were calculated, in a supercell of 80 atoms whose images lie 10.5 Å apart. There, at one mean-value k-point, away from Γ, VASP relaxed eleven defect structures with PBEsol, and then, with r²SCAN, the best at each charge that the defect held. A relaxation stops, often at its first step in the second functional, once it is predicted to gain under 4 meV more in the first or 8 meV in the second, and that gain is counted. One that runs out of steps may have up to 50 meV left. The size correction (after Kumagai and Oba) uses a static permittivity of 12 to 22 by axis. Of two sites it is on the one that is lowest at a charge of −1, by 0.05 eV in PBEsol. Its other charges were started only there, and on another site its levels may differ.", "VASP then ran DD-RSH-CAM on three of the defect's structures and on the perfect cell, with the atoms held. Those are the states that were stable in r²SCAN or might become so, and the hybrid hasn't tested any other charge. The valence-band top is the perfect cell's highest level, moved by r²SCAN's step from its k-point to the true top, and the gap of 5.4 eV is DD-RSH-CAM's by our DFT code. These values leave out spin–orbit coupling, which hardly changes the ground state's gap. DD-RSH-CAM's share of exact exchange falls from 100% at short range to 20% at long range, which is the inverse of the crystal's electronic permittivity, and is half way between at 0.3 Å. Where a band edge is made of d levels whose shell isn't full, DD-RSH-CAM's gap can be far too wide: by 1 to 3 eV in the monoxides from MnO to NiO (Liu et al., 2020, J. Phys.: Condens. Matter 32, 015502). In our tests it is 0.7 eV too wide in TiO₂, whose shell is empty, and in LiCoO₂, whose cobalt has no moment, it is 6.5 eV where HSE06 gives 4.2.", "Only the nearest neighbours are listed, so longer bonds may be left out.", "The remaining notes are on the crystal's structure and ground state.", "The gap in r²SCAN is typically 20 to 30% too narrow, by our tests."], "caution": "The crystal's structure or ground state is in some doubt; see the notes after the results.", "structure": {"cell": {"a": 4.031, "b": 10.51, "c": 10.535}, "sites": [["Hf", "4c", 0, 0.1918, 0.25], ["Hf", "8f", 0, 0.1438, 0.5571], ["O", "4c", 0, 0.7519, 0.25], ["O", "8f", 0, 0.0436, 0.116], ["N", "8f", 0, 0.3008, 0.0789]], "relaxed_in": "r²SCAN", "starting_structure": "a calculated one from the Materials Project"}, "values": {"host_band_gap_eV": 5.42, "stable_charges": [0, -1], "further_charges_may_be_stable": true, "transition_levels": [{"charges": "0/-1", "above_valence_band_eV": 1.1, "below_conduction_band_eV": 4.32}]}, "ground_state": {"method": "r²SCAN", "program": "our DFT code", "energy_above_hull_meV_per_atom": 25, "magnetic_order": "none"}, "notes_on_the_results": {"notes": ["As the Fermi level rises through the gap, the defect's charge goes from 0 to −1. (0/−1) lies 1.10 eV above the valence-band top and 4.32 eV below the conduction-band bottom. No positive state was found to be stable in the gap (but no starting structure put a second hole into the first one's distortion).", "Counting from the valence-band top, the study from r²SCAN's energies, in HSE06's gap of 4.6 eV, has (0/−1) at 0.66 eV. That puts (0/−1) 3.91 eV below HSE06's conduction-band bottom. That study's energy at a charge of 0 isn't plain r²SCAN's, whose self-interaction tends to spread a carrier. The trapped hole's energy is taken from its orbital, as calculated in the same structure without that carrier.", "At a charge of −1, it has 4 O at 1.98 to 2.12 Å and 2 N at 2.05 Å, where Hf had 4 O at 2.11 Å and 2 N at 2.14 Å. At a charge of 0, with one unpaired electron and 64% of the atoms' spin on one N, it has 4 O at 1.92 to 2.13 Å and 2 N at 1.99 to 2.07 Å, where Hf had 4 O at 2.11 Å and 2 N at 2.14 Å.", "With self-interaction taken out, the study in r²SCAN traps a hole 0.66 eV from the valence-band top, at a charge of 0. Methods can differ by half an eV or more on such a carrier, even on one structure.", "The remaining notes are on the crystal's structure and ground state.", "The crystal lies 25 meV per atom above another structure of this formula, one from our own calculations in space group Cmc2_1."]}, "run_times": {"this_property": ["Our DFT code, r²SCAN DFPT permittivity and Born charges with their ground state (16 atoms, 48 k-points, further k-points of its own for the field's response): 32 s on 16 vCPUs (AMD EPYC).", "Our DFT code, RPA@r²SCAN dielectric matrix at one q-point with its ground state (16 atoms, 3 k-points, 931 empty bands, 150 eV screening cutoff): 15 s on 16 vCPUs (AMD EPYC).", "Our DFT code, DD-RSH-CAM single point (16 atoms, 24 k-points): 52 s on 16 vCPUs (AMD EPYC).", "Our DFT code, DD-RSH-CAM's screened stand-in single point with band energies (16 atoms, 24 k-points, bands at 3 k-points): 58 s on 16 vCPUs (AMD EPYC).", "Our DFT code, r²SCAN single point (16 atoms, 48 k-points): 7 s on 4 vCPUs (Intel Xeon).", "Our DFT code, HSE06 single point with band energies (16 atoms, 24 k-points, bands at 3 k-points): 56 s on 16 vCPUs (Intel Xeon).", "Our DFT code, r²SCAN single point with band energies (16 atoms, 96 k-points, bands at 4 k-points): 12 s on 4 vCPUs (Intel Xeon 6975P-C).", "Our DFT code, r²SCAN DFPT Γ-point phonons, permittivity and Born charges with their ground state (16 atoms, 48 k-points, further k-points of its own for the field's response): 60 s on 16 vCPUs (AMD EPYC).", "pydefect, finite-size charge corrections, 17 runs: 1 to 4 s each on 4 vCPUs (AMD EPYC), summing to 44 s.", "Its runs, timed or not, include those on the perfect crystal, and the semilocal search for the defect's structures."]}}